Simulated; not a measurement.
{"formula": "La6Co13Tl", "space_group": "I4/mcm", "property": "electric field gradients and quadrupole couplings", "method": {"name": "r²SCAN", "program": "dft", "known_error": "In our tests on 74 crystals, none a known magnet or with a U, 83 quadrupole couplings lay typically 10% from the measured ones, but small ones can be far off, and in four salts with nearly degenerate d orbitals Fe's Mössbauer splittings were mostly 1.6 to 3 times too large."}, "notes": ["The gradients are for atoms at rest. Vzz is the tensor's principal value of largest size. A coupling is the size of eQVzz/h, for the isotope's tabulated quadrupole moment Q (Stone, IAEA, INDC(NDS)-0833, 2021). A site's number counts its element's sites in the structure's order.", "Spin–orbit coupling is left out, which can move the gradients at and beside Tl. In our tests it moved some heavy elements' by next to nothing, and Bi's in Bi₂Se₃ by over half.", "We haven't compared a gradient at Tl with measurement, so the known error doesn't cover it.", "The gradients are those of the magnetic state, whose order, uneven filling of the orbitals or slight distortion can give a site a gradient or an asymmetry that the structure's symmetry forbids. Where it makes a site's atoms differ, the largest is given. An NQR line leaves out the hyperfine field of that order, which would split it.", "The remaining notes are on the crystal's structure and ground state.", "r²SCAN puts the magnetic metals Cr, Fe and Co too low in energy beside many of their compounds, so one that has been made can seem unstable, most of all where that element is among its competing phases.", "r²SCAN can give a metal moments that are too large, or that the real one lacks, and can choose the wrong order."], "caution": "Some of these results are doubtful; see the notes after them.", "structure": {"cell": {"a": 7.926, "c": 24.272}, "sites": [["La", "8f", 0, 0, 0.1033], ["La", "16l", 0.1581, 0.6581, 0.1824], ["Co", "4d", 0, 0.5, 0], ["Co", "16k", 0.0641, 0.2091, 0], ["Co", "16l", 0.112, 0.612, 0.4145], ["Co", "16l", 0.1794, 0.6794, 0.0544], ["Tl", "4a", 0, 0, 0.25]], "relaxed_in": "r²SCAN", "starting_structure": "a calculated one from the Materials Project"}, "values": {"sites": {"La1": {"Vzz_1e21_V_per_m2": 0.67, "asymmetry": 0.0, "isotope": "139La", "quadrupole_coupling_size_MHz": 3.33, "highest_NQR_line_MHz": 0.714}, "La2": {"Vzz_1e21_V_per_m2": 5.92, "asymmetry": 0.37, "isotope": "139La", "quadrupole_coupling_size_MHz": 29.5, "highest_NQR_line_MHz": 6.23}, "Co1": {"Vzz_1e21_V_per_m2": 2.05, "asymmetry": 1.0, "isotope": "59Co", "quadrupole_coupling_size_MHz": 20.8, "highest_NQR_line_MHz": 3.99}, "Co2": {"Vzz_1e21_V_per_m2": -1.98, "asymmetry": 0.14, "Vzz_axis": "at right angles to c (towards a neighbouring Co)", "isotope": "59Co", "quadrupole_coupling_size_MHz": 20.1, "highest_NQR_line_MHz": 4.31}, "Co3": {"Vzz_1e21_V_per_m2": -2.14, "asymmetry": 0.05, "Vzz_axis": "towards a neighbouring Co", "isotope": "59Co", "quadrupole_coupling_size_MHz": 21.7, "highest_NQR_line_MHz": 4.65}, "Co4": {"Vzz_1e21_V_per_m2": 3.36, "asymmetry": 0.63, "Vzz_axis": "along c (towards a neighbouring Co)", "isotope": "59Co", "quadrupole_coupling_size_MHz": 34.2, "highest_NQR_line_MHz": 7.01}, "Tl": {"Vzz_1e21_V_per_m2": -5.73, "asymmetry": 0.0}}}, "ground_state": {"method": "r²SCAN", "program": "dft", "energy_above_hull_meV_per_atom": 15, "magnetic_order": "ferromagnetic"}, "notes_on_the_results": {"notes": ["By Löwdin's projections, Co1's d orbitals hold 7.88 electrons, and dxy + dx²−y² − (dxz + dyz)/2 − dz² is +0.06, with z along the axis of Vzz; Co3's d orbitals hold 7.72 electrons, and dxy + dx²−y² − (dxz + dyz)/2 − dz² is −0.06, with z along the axis of Vzz; Co4's d orbitals hold 7.74 electrons, and dxy + dx²−y² − (dxz + dyz)/2 − dz² is +0.08, with z along the axis of Vzz. These counts move charge from anions to cations, so they compare only between sites with like neighbours, and to about 0.03 electron. A positive imbalance makes Vzz more positive, but uneven p orbitals, which aren't counted, often outweigh it.", "At La1, La2 and Tl, a coarser mesh of k-points may change the gradient by up to a quarter, or by 0.04 × 10²¹ V/m² where it is small.", "Where the asymmetry is near 1, Vzz's sign and axis say little."]}, "run_times": {"this_property": ["r²SCAN single point with electric field gradients, 2 runs (40 atoms, spin-polarised): 3.1 min (147 k-points) and 5.4 min (72 k-points) on 16 vCPUs (Intel Xeon).", "r²SCAN single point (40 atoms, 128 k-points, spin-polarised): 5.5 min on 16 vCPUs (Intel Xeon).", "Together these used 3.7 vCPU-hours."]}}